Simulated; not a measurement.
{"formula": "AcMgZn2In", "space_group": "I-4m2", "property": "electric field gradients and quadrupole couplings", "method": {"name": "r²SCAN", "program": "dft", "known_error": "In our tests on 74 crystals, 83 quadrupole couplings of various elements lay typically 10% from the measured ones, and within 25% four times in five, though small ones can be far off."}, "notes": ["The gradients are for atoms at rest. Vzz is the tensor's principal value of largest size. A coupling is the size of eQVzz/h, for the isotope's tabulated quadrupole moment Q (Stone, IAEA, INDC(NDS)-0833, 2021).", "Spin–orbit coupling is left out, which can move the gradients at and beside In. In our tests it moved some heavy elements' by next to nothing, and Bi's in Bi₂Se₃ by over half.", "We haven't compared a gradient at Ac with measurement, so the known error doesn't cover it."], "caution": "Some of these results are doubtful; see the notes after them.", "values": {"sites": {"Ac": {"Vzz_1e21_V_per_m2": 15.2, "asymmetry": 0.0}, "Mg": {"Vzz_1e21_V_per_m2": -0.97, "asymmetry": 0.0, "isotope": "25Mg", "quadrupole_coupling_size_MHz": 4.69, "highest_NQR_line_MHz": 1.41}, "Zn": {"Vzz_1e21_V_per_m2": 0.61, "asymmetry": 0.6, "isotope": "67Zn", "quadrupole_coupling_size_MHz": 1.81, "highest_NQR_line_MHz": 0.511}, "In": {"Vzz_1e21_V_per_m2": -3.8, "asymmetry": 0.0, "Vzz_axis": "along c", "isotope": "115In", "quadrupole_coupling_size_MHz": 70.9, "highest_NQR_line_MHz": 11.8}}}, "structure": {"cell": {"a": 4.517, "c": 11.639}, "sites": [["Ac", "2a", 0, 0, 0], ["Mg", "2c", 0, 0.5, 0.25], ["Zn", "4e", 0, 0, 0.3922], ["In", "2d", 0, 0.5, 0.75]], "relaxed_in": "r²SCAN", "starting_structure": "a calculated one from the Alexandria database"}, "ground_state": {"method": "r²SCAN", "program": "dft", "energy_above_hull_meV_per_atom": 0, "magnetic_order": "none"}, "notes_on_the_results": {"notes": ["By Löwdin's projections, In's p orbital along the axis of Vzz holds 1.04 electrons, and the two across it 1.06 each on average. These counts move charge from anions to cations, so they compare only between sites with like neighbours, and to about 0.03 electron. In our tests an imbalance of under 0.2 electron followed the gradient poorly.", "At Ac, Mg and Zn, a coarser mesh of k-points may change the gradient by up to a quarter, or by 0.04 × 10²¹ V/m² where it is small."]}, "run_times": {"this_property": ["r²SCAN single point with electric field gradients (5 atoms, 3,888 k-points): 27 s on 16 vCPUs (Intel Xeon).", "r²SCAN single point with electric field gradients (5 atoms, 1,600 k-points): 41 s on 4 vCPUs (Intel Xeon).", "r²SCAN single point (5 atoms, 864 k-points): 37 s on 4 vCPUs (Intel Xeon).", "Together these used 12 vCPU-minutes."]}}